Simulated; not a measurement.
{"formula": "CaCuGe2O6", "space_group": "P2_1/c", "property": "a calculation that gave no result", "of": {"calculation": "magnetocrystalline anisotropy", "settings": {"functional": "r2SCAN", "self-consistent": false}}, "method": {"name": "magnetocrystalline anisotropy, for the crystal as relaxed in r²SCAN+U (U = 3 eV on Cu)", "program": "dft"}, "notes": ["The remaining notes are on the crystal's structure and ground state.", "In our tests on ten oxides and oxychlorides of divalent Cu, the gap in r²SCAN with a U missed measured ones by 0.4 eV on average, and was from 1.0 too narrow to 0.4 too wide.", "r²SCAN+U can choose the wrong magnetic order, or give one to a crystal that really has none."], "structure": {"cell": {"a": 10.125, "b": 9.215, "c": 5.192, "beta": 104.03}, "sites": [["Ca", "4e", 0.2146, 0.0462, 0.0283], ["Cu", "4e", 0.2742, 0.662, 0.03], ["Ge", "4e", 0.0076, 0.1487, 0.4182], ["Ge", "4e", 0.45, 0.1508, 0.6557], ["O", "4e", 0.0648, 0.5229, 0.8267], ["O", "4e", 0.1002, 0.2507, 0.6957], ["O", "4e", 0.1597, 0.68, 0.2783], ["O", "4e", 0.351, 0.0137, 0.7287], ["O", "4e", 0.3735, 0.6373, 0.7589], ["O", "4e", 0.398, 0.1915, 0.3088]], "relaxed_in": "r²SCAN+U (U = 3 eV on Cu)", "starting_structure": "a measured one from the Crystallography Open Database"}, "ground_state": {"method": "r²SCAN+U", "program": "dft", "energy_above_hull_meV_per_atom": 26, "magnetic_order": "antiferromagnetic"}, "notes_on_the_results": {"notes": ["The anisotropy is not settled, since second variation couldn't be solved, and self-consistent runs alone aren't made for an order of so low a symmetry. The finest k-mesh has 20 points, with a smearing of 0.05 eV."]}, "run_times": {"this_calculation": ["r²SCAN single point with force-theorem magnetic anisotropy, stopped by an error (40 atoms, 20 k-points, spin-polarised): 1.9 min on 16 vCPUs (AMD EPYC).", "r²SCAN single point (40 atoms, 20 k-points, spin-polarised): 41 s on 16 vCPUs (AMD EPYC).", "pymatgen, Ewald sums of magnetic dipoles: 1 s on 4 vCPUs (AMD EPYC).", "Together these used 41 vCPU-minutes."]}}